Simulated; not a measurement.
{"formula": "Y2Zn3Ga4Al", "space_group": "P-4m2", "property": "optical response and colour of a metal", "method": {"name": "r²SCAN", "program": "dft", "known_error": "In our tests on 21 metals, its reflectance near 633 nm missed the measured one by 4 percentage points in the median, but by 19 to 28 in copper, TiN and AuAl₂, and in an earlier test by 38 in VN."}, "notes": ["The spectrum is that of independent particles, without local fields or spin–orbit coupling. The free electrons' damping isn't calculated, but taken as 0.1 eV. The transitions between bands are smeared by 0.1 eV, and their lifetimes, which would smooth peaks and dips, are left out.", "A reflectance is a flat surface's at normal incidence, and the colour is that of its mirror reflection in daylight. They and ε are means over polarisations. The film is free-standing and has that mean ε, and the sunlight is AM1.5G. The sphere is far smaller than the wavelength, and a value for a range is a mean over photon energy. The dip is the lowest clear local minimum from 390 to 750 nm, and its place is only rough.", "The lowest plasmon is taken as the first energy at which ε₁ rises through zero with an ε₂ under 2, or under 5 if that zero is sharp. The strongest peak of energy loss can lie far higher. Over 8 eV ε₁ often grazes zero, so the plasmon can be many eV wide, and another zero could have counted. Its energy hasn't been tested against measurement."], "values": {"unscreened_plasma_energy_of_free_electrons_eV": 4.41, "least_unscreened_plasma_energy_over_polarisations_eV": 3.31, "polarisation_of_plasmon_and_onset": "across c", "lowest_plasmon_eV": 14.15, "interband_onset_eV": null, "reflectance_percent": {"450 nm": 56, "550 nm": 60, "633 nm": 56, "650 nm": 56}, "permittivity_at_633_nm": {"ε1": 4.7, "ε2": 27}, "dip_in_reflectance": {"wavelength_nm": 450, "reflectance_percent": 56}, "interband_ε2": {"0.5 eV": 31, "0.75 eV": 42, "1 eV": 37, "1.25 eV": 30, "1.5 eV": 31, "2 eV": 28, "3 eV": 21, "5 eV": 7.7}, "colour_CIELAB": {"L*": 81, "a*": -3, "b*": 2, "C*": 4}, "sunlight_absorbed_by_an_opaque_piece_percent": 40, "daylight_through_a_10_nm_film_percent": 15, "width_of_hyperbolic_range_eV": 0.0, "absorption_of_a_small_sphere_in_water_um2_per_um3": {"400 to 700 nm": 11, "700 to 1350 nm": 4.2}, "mean_interband_ε2_from_800_to_2500_nm": 35}, "structure": {"cell": {"a": 4.104, "c": 10.75}, "sites": [["Y", "2g", 0, 0.5, 0.2538], ["Zn", "1a", 0, 0, 0], ["Zn", "2g", 0, 0.5, 0.6364], ["Ga", "1c", 0.5, 0.5, 0.5], ["Ga", "1d", 0, 0, 0.5], ["Ga", "2g", 0, 0.5, 0.8574], ["Al", "1b", 0.5, 0.5, 0]], "relaxed_in": "r²SCAN", "starting_structure": "a calculated one from the Alexandria database"}, "ground_state": {"method": "r²SCAN", "program": "dft", "energy_above_hull_meV_per_atom": 14, "magnetic_order": "none"}, "notes_on_the_results": {"notes": ["The free electrons' plasma energy is 4.41 eV (4.9 across c and 3.3 along c). The plasmon is given for light polarised across c, where the crystal conducts best. That polarisation's ε₁ first rises through zero at 1.32 eV, but with an ε₂ of 30 that is too damped to count as a plasmon. The lowest zero that is sharp, or has little loss, is the plasmon at 14.15 eV.", "Up to 8 eV, the mean ε₂ of the transitions between bands has a local peak of 41 at 0.8 eV. For light polarised across c, the ε₂ of the transitions between bands is already over 1 at 0.3 eV, the lowest energy that is looked at, so no onset is given. A clear window, in which it stays under 1 just above the plasmon, is looked for only where the plasmon lies under 5 eV.", "At 633 nm, depending on the polarisation, it reflects 55% across c and 57% along c, a contrast of 2 points.", "The absorption of a small sphere of it in water has no strong, clear peak between 0.5 and 5 eV, but rises to 56 μm² per μm³ by 5 eV. The sphere's plasmon needs ε₁ near −3.5 and a small ε₂.", "From 0.50 eV to 1.31 eV, ε₁ is negative for one polarisation and positive for another. But to count as hyperbolic it has to be larger in size than ε₂ in both, and no such range is 0.05 eV wide. Within that stretch it comes nearest at 0.62 eV, where ε is −13 + 49i across c and 11 + 40i along c."]}, "run_times": {"this_property": ["r²SCAN single point with independent-particle optics (10 atoms, 324 k-points, 162-point k-mesh for the optics, 121 bands, k·p interpolation between the k-points): 2.0 min on 4 vCPUs (AMD EPYC)."]}}